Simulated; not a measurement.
{"formula": "CuAu5", "space_group": "P-62m", "property": "optical response and colour of a metal", "method": {"name": "r²SCAN", "program": "dft", "known_error": "In our tests on 21 metals, its reflectance near 633 nm missed the measured one by 4 percentage points in the median, but by 19 to 28 in copper, TiN and AuAl₂, and in an earlier test by 38 in VN."}, "notes": ["The spectrum is that of independent particles, without local fields or spin–orbit coupling. The free electrons' damping isn't calculated, but taken as 0.1 eV. The transitions between bands are smeared by 0.1 eV, and their lifetimes, which would smooth peaks and dips, are left out.", "A reflectance is a flat surface's at normal incidence, and the colour is that of its mirror reflection in daylight. They and ε are means over polarisations. The film is free-standing and has that mean ε, and the sunlight is AM1.5G. The sphere is far smaller than the wavelength, and a value for a range is a mean over photon energy.", "r²SCAN puts the filled d bands of Au too high, so any transitions from them begin too low, in a true metal by some tenths of an eV.", "The lowest plasmon is taken as the first energy at which ε₁ rises through zero with an ε₂ under 2, or under 5 if that zero is sharp."], "caution": "The crystal's structure or ground state is in some doubt; see the notes after the results.", "values": {"unscreened_plasma_energy_of_free_electrons_eV": 8.25, "least_unscreened_plasma_energy_over_polarisations_eV": 8.14, "polarisation_of_plasmon_and_onset": "none, as they are those of the mean ε", "lowest_plasmon_eV": null, "interband_onset_eV": null, "reflectance_percent": {"450 nm": 53, "550 nm": 62, "633 nm": 66, "650 nm": 69}, "permittivity_at_633_nm": {"ε1": -8.3, "ε2": 8.1}, "interband_ε2": {"0.5 eV": 32, "0.75 eV": 7.8, "1 eV": 3.5, "1.25 eV": 2.6, "1.5 eV": 3.1, "2 eV": 7.8, "3 eV": 6.9, "5 eV": 4.6}, "plasmonic_quality_−ε1/ε2_at_633_nm": 1.0, "colour_CIELAB": {"L*": 83, "a*": 0, "b*": 8, "C*": 8}, "sunlight_absorbed_by_an_opaque_piece_percent": 22, "daylight_through_a_10_nm_film_percent": 40, "width_of_hyperbolic_range_eV": 0.0, "absorption_of_a_small_sphere_in_water_um2_per_um3": {"400 to 700 nm": 30, "700 to 1350 nm": 1.8}, "mean_interband_ε2_from_800_to_2500_nm": 6.7}, "structure": {"cell": {"a": 4.95, "c": 4.721}, "sites": [["Cu", "1a", 0, 0, 0], ["Au", "2c", "1/3", "2/3", 0], ["Au", "3g", 0.3259, 0, 0.5]], "relaxed_in": "r²SCAN", "starting_structure": "a calculated one from the Alexandria database"}, "ground_state": {"method": "r²SCAN", "program": "dft", "energy_above_hull_meV_per_atom": 31, "magnetic_order": "none"}, "notes_on_the_results": {"notes": ["The free electrons' plasma energy is 8.25 eV (8.3 across c and 8.1 along c). The mean ε₁ first rises through zero at 5.40 eV, but with an ε₂ of 4.2 that is too damped to count as a plasmon. With such a loss a zero counts only if its width is under a fifth of its energy, and this one's width is more than that energy. The mean ε has no plasmon up to 24 eV.", "Up to 8 eV, the mean ε₂ of the transitions between bands has a local peak of 8.6 at 2.2 eV. It is already over 1 at 0.3 eV, the lowest energy that is looked at, so no onset is given.", "The absorption of a small sphere of it in water has no strong, clear peak between 0.5 and 5 eV, but rises to 79 μm² per μm³ by 5 eV. The sphere's plasmon needs ε₁ near −3.5 and a small ε₂.", "From 5.18 eV to 5.72 eV, ε₁ is negative for one polarisation and positive for another. But to count as hyperbolic it has to be larger in size than ε₂ in both, and no such range is 0.05 eV wide. Within that stretch it comes nearest at 5.51 eV, where ε is 0.28 + 4.2i across c and −0.27 + 4.0i along c.", "The remaining notes are on the crystal's structure and ground state.", "Another structure of this formula, one from Alexandria in space group P4/mmm, lies 30 meV per atom below the crystal."]}, "run_times": {"this_property": ["r²SCAN single point with independent-particle optics (6 atoms, 9×9×9 k-mesh, 91 bands, k·p interpolation between the k-points): 78 s on 4 vCPUs (Intel Xeon)."]}}